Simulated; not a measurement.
{"title": "Ir dissolved in Ni₃Si", "series": ["Guests in Ni₃Si, between the sites", "Guests in Ni₃Si, on the Ni site", "Guests in Ni₃Si, on the Si site", "Ir in silicides, between the sites", "Ir in silicides, on a metal's site", "Ir in silicides, on a non-metal's site"], "method": "Plane-wave PAW DFT in our DFT code, in a neutral periodic cell of the ideal crystal, of fixed size, at 0 K, with no zero-point energy or spin–orbit coupling. The learned potential PET-MAD-S 1.6 proposed starting structures, and gives none of the values. r²SCAN relaxed them with quicker settings: a 2×2×2 k-mesh, a smearing of 0.2 eV, coarser grids, larger cores for a host's late metals, and plane waves that fade out around 390 eV. r²SCAN's energies are single points at those structures, on a 7×7×7 mesh (interpolated from a coarser one) with that cutoff at 570 eV and a search for lower electronic and magnetic states, and are extrapolated from a smearing of 0.1 eV to none. PBEsol, RPBE and optB86b-vdW gave single points on the coarse mesh, with spin only where r²SCAN has moments and with those structures stretched to each one's own lattice, and take r²SCAN's correction for the mesh.", "definitions": "A solution energy is that of putting one guest atom in the crystal, and is positive where that costs energy. The guest comes from face-centred cubic Ir. A removed host atom goes to a reservoir at either of two limits. Each is where the host meets that pure element (face-centred cubic Ni; diamond-cubic Si) or, if that comes first, where the other element's vacancies cost nothing. Each method has its own limits, which are named as in r²SCAN. These are outer bounds, which ignore antisites, the host's other compounds and any that the guest would form. A relaxation volume is by how much the defect would swell a free crystal, from the cell's pressure. The strain energy is roughly what that swelling would take off the solution energy, and hasn't been taken off. A route's highest saddle includes the making of any vacancy, and so is its activation energy in equilibrium, along its easiest direction. Routes and sites that aren't listed aren't compared, and may be lower.", "known_errors": "These solution energies haven't been checked against measurements. Interstitials' barriers in compounds haven't been checked against measurements. In compounds, activation energies were on average 51% off the measured ones, and 9 of 10 were too high. That misses our mark for the values. In tests, a final mesh 1.6 times as dense moved 9 solution energies by 0.03 eV on average (0.9% of their size, and 0.06 eV at most). Cells of twice the size moved 15 solution energies by 0.05 eV on average (1.4% of their size, and 0.19 eV at most). VASP in our DFT code's place moved 9 solution energies by 0.01 eV on average (0.3% of their size, and 0.03 eV at most).", "host": {"name": "Ni₃Si", "structure": "Cu₃Au type", "space_group": "Pm-3m (221)", "r²SCAN lattice constants, Å": [3.464, 3.464, 3.464], "r²SCAN bulk modulus, GPa": 240, "supercell": "108 sites, at least 10.39 Å from their images", "formation energy, eV per atom": {"r²SCAN": -0.43, "PBEsol": -0.53, "RPBE": -0.43, "optB86b-vdW": -0.45}, "r²SCAN mean Bader charges, e": {"Ni": -0.16, "Si": 0.47}, "r²SCAN chemical potentials, in eV from the pure elements'": {"Ni-rich": {"Ni": 0.0, "Si": -1.74}, "Si-rich": {"Ni": -0.58, "Si": 0.0}}}, "sites": {"on the Ni site": {"solution energy, eV": {"against pure Ni": {"r²SCAN": 0.36, "PBEsol": 0.51, "RPBE": 0.33, "optB86b-vdW": 0.44}, "Ni-rich": {"r²SCAN": 0.36, "PBEsol": 0.51, "RPBE": 0.33, "optB86b-vdW": 0.44}, "Si-rich": {"r²SCAN": -0.22, "PBEsol": -0.2, "RPBE": -0.24, "optB86b-vdW": -0.16}}, "agreement": "r²SCAN, PBEsol, RPBE and optB86b-vdW put its value against pure Ni from 0.33 to 0.51 eV, a spread of 50% of r²SCAN's value.", "in r²SCAN": {"guest's nearest atoms' distances, Å": {"Si": [2.48, 2.48, 2.48, 2.48], "Ni": [2.52, 2.52, 2.52, 2.52, 2.52, 2.52, 2.52, 2.52]}, "guest's Bader charge, e": -1.14, "guest's Bader volume, Å³": 16.5, "guest's moment, μB": 0.04, "relaxation volume, Å³": 5.6, "those distances in the perfect crystal, Å": {"Si": [2.45, 2.45, 2.45, 2.45], "Ni": [2.45, 2.45, 2.45, 2.45, 2.45, 2.45, 2.45, 2.45]}, "guest's distance from the site, Å": 0.0, "largest move of a host atom, Å": 0.08, "strain energy of the fixed cell, eV": 0.02, "atoms around the guest (x y z from it, Å)": "Si -1.76 -1.76 0.00; Si 1.76 -1.76 0.00; Si 1.76 1.76 0.00; Si -1.76 1.76 0.00; Ni 0.00 1.76 -1.80; Ni 1.76 0.00 -1.80; Ni 0.00 -1.76 -1.80; Ni -1.76 0.00 -1.80; Ni 1.76 0.00 1.80; Ni -1.76 0.00 1.80; Ni 0.00 1.76 1.80; Ni 0.00 -1.76 1.80; Ni 0.00 -3.45 0.00; Ni 3.45 0.00 0.00; Ni -3.45 0.00 0.00; Ni 0.00 3.45 0.00"}}, "on the Si site": {"solution energy, eV": {"against pure Si": {"r²SCAN": 3.0, "PBEsol": 3.2, "RPBE": 2.73, "optB86b-vdW": 2.83}, "Ni-rich": {"r²SCAN": 1.26, "PBEsol": 1.09, "RPBE": 1.02, "optB86b-vdW": 1.03}, "Si-rich": {"r²SCAN": 3.0, "PBEsol": 3.2, "RPBE": 2.73, "optB86b-vdW": 2.83}}, "agreement": "r²SCAN, PBEsol, RPBE and optB86b-vdW put its value against pure Si from 2.73 to 3.20 eV, a spread of 16% of r²SCAN's value.", "in r²SCAN": {"guest's nearest atoms' distances, Å": {"Ni": [2.49, 2.49, 2.49, 2.49, 2.49, 2.49, 2.49, 2.49, 2.49, 2.49, 2.49, 2.49]}, "guest's Bader charge, e": -0.48, "guest's Bader volume, Å³": 15.2, "guest's moment, μB": 0.85, "relaxation volume, Å³": 6.1, "those distances in the perfect crystal, Å": {"Ni": [2.45, 2.45, 2.45, 2.45, 2.45, 2.45, 2.45, 2.45, 2.45, 2.45, 2.45, 2.45]}, "guest's distance from the site, Å": 0.0, "largest move of a host atom, Å": 0.04, "strain energy of the fixed cell, eV": 0.02, "atoms around the guest (x y z from it, Å)": "Ni 1.76 -1.76 0.00; Ni -1.76 -1.76 0.00; Ni 0.00 -1.76 -1.76; Ni -1.76 0.00 -1.76; Ni 1.76 1.76 0.00; Ni 1.76 0.00 -1.76; Ni -1.76 1.76 0.00; Ni 0.00 1.76 -1.76; Ni 1.76 0.00 1.76; Ni 0.00 1.76 1.76; Ni -1.76 0.00 1.76; Ni 0.00 -1.76 1.76; Si 0.00 0.00 -3.47; Si 3.47 0.00 0.00; Si 0.00 0.00 3.47; Si 0.00 -3.47 0.00; Si -3.47 0.00 0.00; Si 0.00 3.47 0.00"}}, "added, as an interstitial": {"solution energy, eV": {"r²SCAN": 3.96, "PBEsol": 4.03, "RPBE": 3.42, "optB86b-vdW": 3.65}, "agreement": "r²SCAN, PBEsol, RPBE and optB86b-vdW put it from 3.42 to 4.03 eV, a spread of 15% of r²SCAN's value.", "in r²SCAN": {"form": "The guest is on a site of Ni, 0.06 Å from its centre. Empty or shared site: Ni (2.4 Å from the guest). An atom of Ni (2.6 Å from the guest) lies off the sites, 2.04 Å from an atom of Ni. An atom of Ni (2.6 Å from the guest) lies off the sites, 2.04 Å from an atom of Ni.", "guest's nearest atoms' distances, Å": {"Si": [2.51, 2.51, 2.53, 2.53], "Ni": [2.54, 2.54, 2.55, 2.55, 2.55, 2.56, 2.56, 2.62, 2.62]}, "guest's Bader charge, e": -0.86, "guest's Bader volume, Å³": 16.2, "guest's moment, μB": 0.06, "relaxation volume, Å³": 23.5, "atoms around the guest (x y z from it, Å)": "Si 1.75 1.80 -0.07; Si -1.75 1.80 -0.07; Si 1.85 -1.71 -0.30; Si -1.85 -1.71 -0.30; Ni 0.00 1.84 1.76; Ni 0.00 -1.72 -1.87; Ni 0.00 1.78 -1.83; Ni -1.76 0.04 -1.85; Ni 1.75 0.04 -1.85; Ni 1.85 0.33 1.74; Ni -1.86 0.32 1.74; Ni 1.02 -1.72 1.69; Ni -1.02 -1.72 1.70; Ni 0.00 -0.03 3.38; Ni 0.00 -3.38 0.00; Ni 3.48 0.05 -0.07; Ni 0.00 3.48 -0.05; Ni -3.48 0.05 -0.07", "strain energy of the fixed cell, eV": 0.37}}}, "compared": {"Ni-rich": {"lowest of these sites": {"r²SCAN": "Ni site", "PBEsol": "Ni site", "RPBE": "Ni site", "optB86b-vdW": "Ni site"}, "each route's highest saddle over the guest on its lowest site, eV": {"as an interstitial": {"r²SCAN": 4.99, "PBEsol": 4.89, "RPBE": 4.17, "optB86b-vdW": 4.41}, "by Ni vacancies": {"r²SCAN": 2.84, "PBEsol": 2.91, "RPBE": 2.49, "optB86b-vdW": 2.62}}, "lowest of these routes": {"r²SCAN": "by Ni vacancies", "PBEsol": "by Ni vacancies", "RPBE": "by Ni vacancies", "optB86b-vdW": "by Ni vacancies"}}, "Si-rich": {"lowest of these sites": {"r²SCAN": "Ni site", "PBEsol": "Ni site", "RPBE": "Ni site", "optB86b-vdW": "Ni site"}, "each route's highest saddle over the guest on its lowest site, eV": {"as an interstitial": {"r²SCAN": 5.57, "PBEsol": 5.6, "RPBE": 4.74, "optB86b-vdW": 5.01}, "by Ni vacancies": {"r²SCAN": 2.26, "PBEsol": 2.2, "RPBE": 1.92, "optB86b-vdW": 2.02}}, "lowest of these routes": {"r²SCAN": "by Ni vacancies", "PBEsol": "by Ni vacancies", "RPBE": "by Ni vacancies", "optB86b-vdW": "by Ni vacancies"}}}, "run_times": ["r²SCAN relaxation of the perfect supercell, in our DFT code (108 atoms): 38 s on 16 vCPUs (AMD EPYC).", "r²SCAN single points at the full cutoff, on the fine mesh with a search for lower electronic states, and on the coarse mesh, in our DFT code, 7 runs (108 to 109 atoms): 36 to 122 s each on one H100.", "single points in PBEsol, RPBE, optB86b-vdW, in our DFT code, 4 runs (108 to 109 atoms): 25 to 73 s each on one H100.", "relaxations of a reference crystal or molecule in each functional, in our DFT code, 8 runs (1 to 8 atoms): 8 to 31 s each on 8 vCPUs (AMD EPYC, AMD EPYC 9755).", "a search for single sites' forms with the learned potential PET-MAD-S 1.6, which only proposes structures, 2 runs (108 atoms): 65 to 142 s each on 4 vCPUs (Intel Xeon).", "r²SCAN relaxations of one site, in our DFT code, 2 runs (108 atoms): 318 to 845 s each on 8 vCPUs (AMD EPYC 9755, Intel Xeon Platinum 8259CL).", "a search for forms and paths with the learned potential PET-MAD-S 1.6, which only proposes structures (109 atoms): 5,655 s on 8 vCPUs (Intel Xeon).", "a stretch of the search for the lowest path, which is many r²SCAN relaxations and elastic bands, in our DFT code (109 atoms): 593 s on one H100."]}